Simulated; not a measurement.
{"formula": "C13H14BClN4O4", "space_group": "P-1", "property": "band gap", "method": {"name": "HSE06, without phonons or spin–orbit coupling, but for the values that name the coupling", "program": "dft", "known_error": "In our tests on crystals of molecules or rare-gas atoms, HSE06's gap was 2 to 4.6 eV narrower than our G₀W₀'s and 3.8 narrower than one measured band gap, though 0.3 above one edge of absorption."}, "notes": ["Coordinates of k are in the reciprocal axes of the conventional cell."], "structure": {"cell": {"a": 7.393, "b": 9.35, "c": 11.545, "alpha": 84.38, "beta": 74.59, "gamma": 68.68}, "sites": [["C", "2i", 0.0102, 0.2943, 0.3901], ["C", "2i", 0.0383, 0.1901, 0.3032], ["C", "2i", 0.0151, 0.7614, 0.8046], ["C", "2i", 0.0749, 0.5501, 0.6329], ["C", "2i", 0.0972, 0.6051, 0.826], ["C", "2i", 0.1302, 0.4959, 0.7406], ["C", "2i", 0.2539, 0.6757, 0.1608], ["C", "2i", 0.3784, 0.3987, 0.1263], ["C", "2i", 0.399, 0.5055, 0.3098], ["C", "2i", 0.3898, 0.8666, 0.5701], ["C", "2i", 0.4798, 0.3512, 0.3451], ["C", "2i", 0.5003, 0.122, 0.0915], ["C", "2i", 0.4914, 0.7704, 0.725], ["H", "2i", -0.0082, 0.8452, 0.8707], ["H", "2i", 0.051, 0.2542, 0.4742], ["H", "2i", 0.1004, 0.4672, 0.5654], ["H", "2i", 0.1363, 0.5688, 0.911], ["H", "2i", 0.1143, 0.7307, 0.227], ["H", "2i", 0.2257, 0.6701, 0.0741], ["H", "2i", 0.2891, 0.3249, 0.9192], ["H", "2i", 0.3044, 0.1132, 0.6893], ["H", "2i", 0.3288, 0.9471, 0.5046], ["H", "2i", 0.3536, 0.7392, 0.1547], ["H", "2i", 0.3716, 0.1419, 0.0554], ["H", "2i", 0.3682, 0.891, 0.9831], ["H", "2i", 0.4416, 0.6613, 0.4849], ["H", "2i", 0.4731, 0.9815, 0.854], ["B", "2i", 0.2265, 0.3182, 0.7609], ["O", "2i", 0.241, 0.2235, 0.674], ["O", "2i", 0.29, 0.2552, 0.8615], ["O", "2i", 0.3328, 0.4224, 0.0293], ["O", "2i", 0.37, 0.6224, 0.3643], ["N", "2i", 0.3486, 0.5188, 0.1996], ["N", "2i", 0.4105, 0.9063, 0.6726], ["N", "2i", 0.4617, 0.2517, 0.1664], ["N", "2i", 0.4523, 0.7147, 0.5557], ["Cl", "2i", 0.1422, -0.0058, 0.3285]], "relaxed_in": "r²SCAN+rVV10", "starting_structure": "a measured one from the Crystallography Open Database"}, "values": {"band_gap_eV": 4.32, "gap_type": "indirect, but nearly direct", "valence_top_at": "zone-boundary point k = (0.5, 0, 0.5)", "conduction_bottom_at": "zone-boundary point k = (0.5, 0.5, 0)", "least_direct_gap_eV": 4.34, "least_direct_gap_at": "zone-boundary point k = (0.5, 0.5, 0)", "band_gap_with_spin_orbit_eV": 4.32}, "ground_state": {"method": "r²SCAN+rVV10", "program": "dft", "energy_above_hull_meV_per_atom": 224, "band_gap_eV": 3.53, "magnetic_order": "none"}, "notes_on_the_results": {"notes": ["Spin–orbit coupling doesn't change the gap in r²SCAN on this structure, and so is taken not to change HSE06's.", "The remaining notes are on the crystal's structure and ground state.", "Its volume ends 8% smaller than in the measured structure from which it began. The calculation leaves out thermal and zero-point expansion."]}, "run_times": {"this_property": ["HSE06 single point with band energies (74 atoms, 12 k-points, bands at 8 k-points): 86 s on 32 vCPUs (Intel Xeon).", "r²SCAN single point, 2 runs (74 atoms): 8 s (18 k-points) and 17 s (60 k-points) on 16 vCPUs (AMD EPYC).", "r²SCAN single point with band energies, 3 runs (74 atoms, 18 k-points): from 26 s (bands at 15 k-points) to 69 s (bands at 96 k-points) on 16 vCPUs, summing to 2.0 min.", "r²SCAN+SOC single point with band energies (74 atoms, 18 k-points, with a search for the band edges over many further k-points): 23 s on 16 vCPUs (AMD EPYC).", "Together these used 91 vCPU-minutes.", "Of these, the runs added for a study of the band edges with spin–orbit coupling (methods run: r²SCAN, r²SCAN+SOC) used 46 vCPU-minutes.", "A calculation may also rest on runs that weren't added for it."]}}